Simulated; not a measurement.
{"formula": "PrSF", "space_group": "P4/nmm", "property": "Seebeck coefficient against doping and temperature", "of": {"carriers": "electrons"}, "method": {"name": "Boltzmann equation at a constant relaxation time, on r²SCAN's bands with spin–orbit coupling", "program": "VASP 6.6.1 and BoltzTraP2 26.3.1", "known_error": "In our only tests with gaps over 1 eV in r²SCAN, on three oxides and TiCoSb, whose gaps reach 2.2 eV, it fell short of all 14 measured coefficients, typically by a third."}, "notes": ["The bands are VASP's, with its own PAW files, since our DFT code can't give spin–orbit coupling with the PAW files that we made to hold 4f in the core. So their gap without the coupling can differ from the ground state's.", "BoltzTraP2 interpolated the bands from 150 k-points that symmetry leaves distinct, and misses further points near the edges by about 1 meV.", "Each mass is that of one parabolic band with as many electrons and the same conductivity or Seebeck coefficient.", "The values without an axis are for grains of all orientations side by side.", "While one sign of carrier conducts, the coefficient depends on how the relaxation time changes with energy, and not on its length. The second set of values has scattering in proportion to the density of states, which in doped crystals missed measurements by more, nearly always falling short, and sometimes had the wrong sign.", "The highest power factor is sought among the dopings of 10¹⁷ to 10²¹ per cm³ that give the coefficient the carriers' own sign, and leave the Fermi level within 0.5 eV of the gap.", "Doping only moves the Fermi level in the static crystal's bands, which is crude at 10²¹ per cm³. Phonon drag and polarons are left out, and whether the crystal can be so doped or so heated isn't calculated.", "The remaining notes are on the crystal's structure and ground state.", "Pr is calculated as trivalent, with its 4f electrons held in the core, so their moment and levels are left out. Its PAW file is pslibrary's, regenerated with an added f projector that was set by agreement with VASP.", "Pr's filled 4f level can really lie above the anions' bands, and narrow the gap greatly.", "The gap in r²SCAN is typically 20 to 30% too narrow, by our tests."], "caution": "Some of these results are doubtful; see the notes after them.", "structure": {"origin_choice": 2, "cell": {"a": 3.988, "c": 6.969}, "sites": [["Pr", "2c", 0.25, 0.25, 0.2285], ["S", "2c", 0.25, 0.25, 0.6495], ["F", "2a", 0.75, 0.25, 0]], "relaxed_in": "r²SCAN", "starting_structure": "a measured one from the Crystallography Open Database"}, "values": {"net_doping_per_cm3": [1e+18, 1e+19, 1e+20, 1e+21], "seebeck_coefficient_microvolt_per_K": {"300 K": [-390, -200, -62, null], "600 K": [-480, -285, -114, null], "900 K": [-533, -336, -154, null]}, "seebeck_coefficient_with_scattering_by_density_of_states_microvolt_per_K": {"300 K": [-342, -159, -40, null], "600 K": [-432, -240, -80, null], "900 K": [-484, -289, -114, null]}, "seebeck_coefficient_by_axis_microvolt_per_K": {"a": {"300 K": [-390, -200, -62, null], "600 K": [-480, -285, -114, null], "900 K": [-533, -336, -155, null]}, "c": {"300 K": [-390, -201, -62, null], "600 K": [-480, -284, -113, null], "900 K": [-531, -334, -150, null]}}, "conductivity_over_relaxation_time_1e18_per_ohm_m_s": {"300 K": [0.07, 0.69, 6.7, null], "600 K": [0.068, 0.68, 6.7, null], "900 K": [0.067, 0.67, 6.6, null]}, "conductivity_over_relaxation_time_by_axis_1e18_per_ohm_m_s": {"a": {"300 K": [0.089, 0.89, 8.6, null], "600 K": [0.088, 0.88, 8.5, null], "900 K": [0.086, 0.86, 8.4, null]}, "c": {"300 K": [0.03, 0.3, 2.9, null], "600 K": [0.03, 0.3, 2.9, null], "900 K": [0.029, 0.29, 2.8, null]}}, "undoped_seebeck_coefficient_microvolt_per_K": {"900 K": -475}, "undoped_seebeck_coefficient_with_scattering_by_density_of_states_microvolt_per_K": {"900 K": -898}, "undoped_seebeck_coefficient_by_axis_microvolt_per_K": {"a": {"900 K": -464}, "c": {"900 K": -543}}, "undoped_conductivity_over_relaxation_time_1e18_per_ohm_m_s": {"900 K": 0.0003}, "undoped_conductivity_over_relaxation_time_by_axis_1e18_per_ohm_m_s": {"a": {"900 K": 0.00038}, "c": {"900 K": 0.00012}}, "undoped_carriers_of_each_sign_per_cm3": {"900 K": 3400000000000000.0}, "fermi_level_above_the_conduction_band_bottom_eV": {"300 K": [-0.05, 0.02, 0.17, null], "600 K": [-0.16, -0.03, 0.16, null], "900 K": [-0.29, -0.1, 0.13, null]}, "conductivity_mass_in_electron_masses": {"300 K": [0.4, 0.41, 0.42, null], "600 K": [0.41, 0.41, 0.42, null], "900 K": [0.42, 0.42, 0.43, null]}, "seebeck_mass_in_electron_masses": {"300 K": [0.45, 0.45, 0.45, null], "600 K": [0.45, 0.45, 0.45, null], "900 K": [0.45, 0.45, 0.46, null]}, "highest_power_factor_over_relaxation_time_1e10_W_per_m_K2_s": {"300 K": 3.1, "600 K": 8.7, "900 K": 16}, "doping_at_that_power_factor_per_cm3": {"300 K": 3e+19, "600 K": 8e+19, "900 K": 1e+20}, "seebeck_coefficient_at_that_power_factor_microvolt_per_K": {"300 K": -129, "600 K": -130, "900 K": -136}, "gap_of_these_bands_eV": 1.62}, "ground_state": {"method": "r²SCAN", "program": "our DFT code", "energy_above_hull_meV_per_atom": 0, "magnetic_order_without_4f_moments": "none"}, "notes_on_the_results": {"notes": ["The bands have a gap of 1.62 eV, against a gap of 1.69 eV without spin–orbit coupling. The 4f electrons of Pr are held in the core. That leaves out their moments, which would scatter the carriers, and their levels, which may lie in the gap and trap them.", "Within 0.3 eV of their bottom, the conduction bands have minima at Γ (one valley).", "The undoped values hang on the gap, and the coefficient above all on the assumption that electrons and holes have the same relaxation time. At 900 K they hold only for a perfect crystal, since a real one's defects can outnumber so few carriers. At 900 K the coefficient can be tens of μV/K off, since the sums count no state over 18 kT from the Fermi level. At 300 and 600 K the gap is too wide for the sums to give them.", "A null Seebeck coefficient at one doping is where the Fermi level would lie over 0.5 eV beyond the gap, which wasn't calculated."]}, "run_times": {"this_property": ["VASP, r²SCAN single point, 2 runs (6 atoms): 19 s (75 k-points, light settings) and 63 s (192 k-points) on 4 vCPUs.", "VASP, r²SCAN single point with band energies (6 atoms, 96 k-points, bands at 90 k-points): 1.9 min on 4 vCPUs (AMD EPYC).", "VASP, r²SCAN+SOC single point with band energies, 3 runs (6 atoms, 96 k-points): from 11 min (bands at 45 k-points) to 13 min (bands at 79 k-points) on 4 vCPUs, summing to 36 min.", "BoltzTraP2, band interpolation and Boltzmann transport (6 atoms, 10 bands, 150 irreducible k-points): 7 s on 4 vCPUs (AMD EPYC).", "BoltzTraP2, band interpolation and search for valleys (6 atoms, 10 bands, 150 irreducible k-points): 5 s on 4 vCPUs (AMD EPYC).", "Together these used 2.6 vCPU-hours."]}}